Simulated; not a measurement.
{"formula": "Sr2YScS4", "space_group": "P2/m", "property": "band gap", "method": {"name": "HSE06, without phonons or spin–orbit coupling", "program": "dft", "known_error": "In our tests HSE06 closed several narrow gaps, of up to 0.3 eV, and an optical one of 0.75 eV. A zero can also be false where the real crystal has a lower symmetry."}, "notes": ["The calculation keeps the crystal's symmetry, so it could miss a gap that needs orbitals or charges to order, or atoms to pair."], "values": {"band_gap_eV": 0.0}, "structure": {"cell": {"a": 6.871, "b": 3.975, "c": 7.073, "beta": 108.91}, "sites": [["Sr", "1a", 0, 0, 0], ["Sr", "1e", 0.5, 0.5, 0], ["Y", "1f", 0, 0.5, 0.5], ["Sc", "1g", 0.5, 0, 0.5], ["S", "2m", 0.249, 0, 0.7253], ["S", "2n", 0.2665, 0.5, 0.2792]], "relaxed_in": "r²SCAN", "starting_structure": "a calculated one from the Alexandria database"}, "ground_state": {"method": "r²SCAN", "program": "dft", "energy_above_hull_meV_per_atom": 67, "band_gap_eV": 0.0, "magnetic_order": "none"}, "run_times": {"this_property": ["HSE06 single point with band energies (8 atoms, 80 k-points, bands at 11 k-points): 17 s on 16 vCPUs (AMD EPYC)."]}}